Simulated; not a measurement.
{"formula": "SmTbO2Te", "space_group": "I4mm", "property": "refractive index and optical absorption", "method": {"name": "r²SCAN by independent particles, moved to HSE06's gap, without excitons, local fields, phonons or spin–orbit coupling", "program": "our DFT code", "known_error": "We have no test with 4f electrons held in the core, and in our tests on 54 other crystals with direct gaps over 1.2 eV, it missed the refractive index measured below the gap by 3% on average."}, "notes": ["The onsets share the error of HSE06's gap. In our tests on six semiconductors with 4f electrons in the core, HSE06's gap was narrower than the measured one, mostly an edge of absorption, by 0.35 eV on average and by up to 0.6.", "Coordinates of k are in the reciprocal axes of the conventional cell.", "The remaining notes are on the crystal's structure and ground state.", "Sm and Tb are calculated as trivalent, with their 4f electrons held in the core, so those moments and levels are left out. Their PAW files are pslibrary's, regenerated with an added f projector that was set by agreement with VASP.", "The gap in r²SCAN is typically 20 to 30% too narrow, by our tests.", "The ground state's values with spin–orbit coupling are our DFT code's without it, plus the changes that VASP finds in r²SCAN, since our DFT code can't add it with our PAW files that hold 4f electrons in the core."], "caution": "Some of these results are doubtful; see the notes after them.", "structure": {"cell": {"a": 3.967, "c": 12.631}, "sites": [["Sm", "2a", 0, 0, 0], ["Tb", "2a", 0, 0, 0.3233], ["O", "4b", 0, 0.5, 0.4079], ["Te", "2a", 0, 0, 0.661]], "relaxed_in": "r²SCAN", "starting_structure": "a calculated one from the Open Quantum Materials Database"}, "values": {"refractive_index_at_long_wavelengths": 2.51, "electronic_permittivity": 6.28, "refractive_index_at_589_nm": 2.68, "refractive_index_at_589_nm_by_polarisation": {"across c": 2.79, "along c": 2.46}, "birefringence_at_long_wavelengths": 0.229, "birefringence_at_589_nm": 0.328, "abbe_number": null, "onset_of_direct_absorption_at_1_per_μm_eV": 2.97, "onset_above_band_gap_eV": 1.04, "onset_of_direct_absorption_at_10_per_μm_eV": 3.12, "direct_absorption_at_589_nm_per_μm": 0, "efficiency_of_an_ideal_solar_cell_0.5_μm_thick_by_direct_absorption_percent": 2.9}, "ground_state": {"method": "r²SCAN", "program": "our DFT code", "energy_above_hull_meV_per_atom": 2, "magnetic_order_without_4f_moments": "none"}, "notes_on_the_results": {"notes": ["Every transition is moved up by 0.28 eV, which makes the least direct gap 2.97 eV, as in HSE06. The band gap in HSE06 is 1.93 eV, and without phonons nothing is absorbed between the two.", "The transition across r²SCAN's least direct gap, at the zone-boundary point k = (0, 0, 1), is allowed: its Kane energy 2|p|²/m is 7.12 eV, as a mean over polarisations (11 across c and 0.00 along c). That is summed over the 2 transitions within about 0.03 eV of the lowest.", "Some polarisation reaches 1 per μm at 2.97 eV, and at 3.48 eV all of them do, a spread of 0.51 eV. By axis, it is first reached at 2.97 eV across c and 3.48 eV along c.", "Up to 10 eV, the mean ε₂, smoothed by 0.1 eV, has peaks of 8.8 at 4.9 eV, 11 at 6.1 eV and 7.0 at 7.0 eV.", "The mean index rises by 0.1691 from 656 to 486 nm, for an Abbe number of 10.0, which doesn't count, since with phonons the crystal would absorb some of that light across its indirect gap.", "Sunlight (AM1.5G) offers 16.3 mA/cm² above the band gap of 1.93 eV, of which a film 500 nm thick on a mirror, with no reflection at its front, absorbs 2.0 by direct transitions. With only the radiative loss of a perfect absorber with that gap, a film's efficiency would be 2.9%. With so indirect a gap a real film also absorbs with a phonon's help, as silicon does, and could be far more efficient.", "If p, d or f levels of Te form a band edge, spin–orbit coupling mixes them, which can shrink the spread between polarisations. The 4f electrons of Sm and Tb are held in the core, so every transition from or to them is missing, and the real crystal can absorb light below these onsets.", "Spin–orbit coupling, which is left out, narrows the least direct gap by an estimated 0.28 eV, and may move the onsets by as much.", "The remaining notes are on the crystal's structure and ground state.", "Sm's empty 4f level may really lie below the conduction band, and narrow the gap. Tb's filled 4f level can really lie above the anions' bands, and narrow the gap greatly."]}, "run_times": {"this_property": ["Our DFT code, HSE06 single point with band energies (5 atoms, 147 k-points, bands at 5 k-points): 99 s on 16 vCPUs (Intel Xeon).", "Our DFT code, r²SCAN single point with independent-particle optics (5 atoms, 147 k-points, 55 bands, k·p interpolation between the k-points): 29 s on 4 vCPUs (Intel Xeon).", "Our DFT code, r²SCAN single point with independent-particle optics (5 atoms, 147 k-points, 1 k-point for the optics, 20 empty bands): 13 s on 4 vCPUs (Intel Xeon).", "Together these used 29 vCPU-minutes."]}}